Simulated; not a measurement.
{"subject": "Si₃Ge with Mn on 2.08% of the Si sites (7.5×10²⁰ cm⁻³)", "series": ["Dopants on 2.08% of the Si sites of Si₃Ge (7.5×10²⁰ cm⁻³)", "Mn on Si in Si₃Ge"], "host": {"name": "Si₃Ge", "space_group": "P-4m2", "conventional_vectors_ang": {"a": [0.0, -3.886, 0.0], "b": [3.886, 0.0, 0.0], "c": [0.0, 0.0, 5.493]}, "about": "Its lattice was relaxed beforehand in our DFT code, with r²SCAN. It's an ordered model of an alloy whose real crystals are usually disordered.", "conduction_edge_at": "M", "valence_edge_at": "Γ"}, "cell": {"about": "One neutral dopant in a periodic cell with the undoped lattice, so the dopants form an ordered array, all of them substitutional, with no pairs, clusters or compensating defects. It doesn't show whether so much can be dissolved, or how much of it would be active in a real sample. In particular, one neutral dopant can't form a negative DX centre by taking another's electron.", "formula": "Ge16Si47Mn", "nearest_dopants_apart_ang": 11.0, "vectors_ang": [[0.0, 0.0, -10.985], [7.771, 7.771, 5.493], [7.771, -7.771, -5.493]]}, "structure": {"method": "r²SCAN in VASP 6.6.1 (our patched build), on a k-mesh of 3×3×3, through Γ, with our own optimiser. PBEsol first relaxed 14 starts with no symmetry in a cell of 64 atoms: the dopant on each of the 2 distinct sites, and on the best one or two, with its neighbours moved out or in, with a bond broken in either of two ways, and shaken. r²SCAN then relaxed the lowest few there, each with the symmetry that it nearly had, and the best once more with no symmetry and a bond stretched. A form with less symmetry is taken only if it's lower by about 0.03 eV. In r²SCAN, a dopant whose valence differs from the replaced atom's began with a moment, and unless one is given lost it, or was lower without it. A hybrid's own relaxation, which wasn't run, might trap a carrier that this leaves free.", "known_error": "The search can miss a lower form for a dopant with two or more spare electrons. ", "site": "Si 2g, beside 2 Si and 2 Ge", "point_group": "mm2", "keeps_the_site's_symmetry": true, "dopant's_move_ang": 0.07, "bonds_ang": ["Si 2.413", "Si 2.413", "Ge 2.457", "Ge 2.457"], "moment_bohr_magnetons": 3.0, "the_replaced_atom's_bonds_ang": ["Si 2.362", "Si 2.362", "Ge 2.396", "Ge 2.396"], "atoms_near_the_dopant_ang": ["Mn 0.000 0.000 0.000", "Si 2.042 0.000 1.287", "Si -2.042 0.000 1.287", "Ge 0.000 -1.943 -1.504", "Ge 0.000 1.942 -1.504", "Si -1.956 1.935 2.622", "Si 1.956 1.935 2.622", "Si 1.956 -1.935 2.622", "Si -1.956 -1.935 2.622", "Si 0.000 3.867 -0.068", "Si 0.000 -3.867 -0.068", "Si 3.933 0.000 -0.071", "Si -3.933 0.000 -0.071", "Si 1.952 -1.940 -2.882", "Si -1.951 -1.940 -2.882", "Si -1.951 1.940 -2.882", "Si 1.951 1.940 -2.882"], "other_forms": [{"energy_over_it_eV": 0.18, "site": "Si 1c, beside 4 Si", "point_group": "-42m", "keeps_the_site's_symmetry": true, "dopant's_move_ang": 0.0, "bonds_ang": ["Si 2.410", "Si 2.410", "Si 2.410", "Si 2.410"], "moment_bohr_magnetons": 3.0}], "notes": ["Another site or form lies close, and the other methods might prefer it."]}, "lattice_strain": {"method": "r²SCAN in VASP 6.6.1 (our patched build): the doped cell's stress, less the undoped cell's and corrected for the plane waves' cutoff and the forces left on its atoms, over the host's stiffness. This is the strain that would free the cell, to first order, averaged over the dopant's orientations. It includes the free carriers' own effect. The bands below are at the undoped lattice, and the gap's further change is the undoped host's under this strain, in r²SCAN.", "known_error": "Against measured lattices, for 17 dopants in Si, Ge, diamond, GaAs, GaSb and two oxides, the median error in the strain over the dopants' density was 0.25 Å³, or 9%, with every sign right, which passed our check. In those oxides, Nb's in SrTiO₃ was 1% too large, and Sn's in In₂O₃ 37% too small. It has no layered host.", "mean_linear_strain_percent": 0.09, "by_axis_percent": {"across c": 0.115, "along c": 0.04}, "linear_strain_over_the_dopants'_density_ang3": 1.2, "gap's_further_change_eV": 0.01}, "bands": {"method": "Each method is a self-consistent run in VASP 6.6.1 (our patched build) on the structure above, with a Gaussian smearing of 0.08 eV and no spin–orbit coupling. Our own script unfolds its orbitals by projecting them on the host's Bloch states. A doped cell's band edge is where most of the weight of the host's edge state has gone, so the dopant's own states may lie in the gap beyond it. Where the dopant splits degenerate states, an edge or valley is the mean of those that fold onto one k-point of the cell. Changes are from the same cell with no dopant, and an edge's own shift is against the mean potential at the cores of the host's atoms beyond the dopant's neighbours. A share on an atom is that of the weight within all the atoms' spheres. Carriers count as free where over half of their orbital (or 35%, if that gives a whole number of them) lies on the host's few states nearest the edge, or nearly all on its nearest dozen, and the edge itself holds some. Two filled orbitals that share one such state evenly count as one. The plane waves reach 430 eV, with the PAW files Ge_GW, Mn_pv and Si_GW. Levels are from the doped cell's valence edge, and their ranges are over the k-points that were run. The dopant's own are the states with over a quarter of their weight on it, within the energies that were looked at. For these levels, an edge that isn't well defined is taken as the undoped cell's, aligned by the potential at the cores, or, in a cell with no free carriers or partly filled band, as its lowest empty level, if that is higher.", "known_error": "Which of a dopant's carriers are bound, and its own levels, weren't checked against measurements, and one dopant in a cell can't be a mixture of charge states. Mo on 6.25% of In₂O₃'s In sites has no free electrons here in HSE06, though measured Mo-doped films have 2 to 5×10²⁰ cm⁻³. In our tests on F in ZnO and Al in Si, a cutoff of 620 eV with finer grids moved the meta-GGAs' change of gap, Fermi level and mass by at most 1%. For Al in 54 atoms of Si, a finer k-mesh moved HSE06's by 3%, 1% and under 1%. The array's shape matters. For 147 dopants in two shapes of cell, scaled to one concentration, r²SCAN's change of gap differed by a median of 0.012 eV (28% of it), and for one in ten by over 0.04 eV, or more than its own size. ", "HSE06, a screened hybrid": {"k_mesh": "2×2×2, shifted off Γ", "spin": "It was started with a moment, and the array's moments are all parallel. An edge's level is the two spins' mean.", "outcome": "The dopant mixes so strongly with the host's valence band that its holes are neither clearly free nor clearly bound, so they are given no number, Fermi level or mass.", "moment_bohr_magnetons": {"cell": 3.0, "in_the_dopant's_sphere": 3.94, "in_its_neighbours'": -0.46}, "undoped_gap_eV": 0.907, "conduction_edge": {"shift_eV": 0.066, "weight_kept_percent": 93, "on_the_dopant_percent": 1.8, "minority_spin_over_majority_eV": -0.014}, "valence_edge": {"note": "It isn't well defined, since the dopant spreads its weight over levels that lie well apart.", "split_in_the_majority_spin_between": [{"shift_eV": -0.581, "weight_percent": 16}, {"shift_eV": -0.432, "weight_percent": 23}, {"shift_eV": 0.477, "weight_percent": 32}, {"shift_eV": 0.721, "weight_percent": 25}]}, "gap_between_the_cell's_filled_and_empty_bands_at_the_k_points_run_eV": -0.153, "next_valleys": [{"band": "conduction", "at": "0.33 of the way from Γ to Z", "from_the_edge_when_undoped_eV": 0.179, "change_eV": 0.002}], "impurity_bands_in_the_gap": [{"spin": "majority", "range_at_its_few_k_points_eV": [-0.07, 0.48], "on_the_dopant_percent": 18, "on_its_neighbours_percent": 29, "can_hold_electrons": 1}, {"spin": "majority", "range_at_its_few_k_points_eV": [0.32, 0.76], "on_the_dopant_percent": 17, "on_its_neighbours_percent": 31, "can_hold_electrons": 2}], "dopant's_own_levels": [{"shell": "d", "lies": "in the conduction band", "spin": "minority", "mean_eV": 2.55, "range_eV": [1.85, 3.29], "filled_percent": 0, "on_the_dopant_percent": 36}], "energies_looked_at_eV": [-1.1, 3.6], "notes": ["The cell's own gap is negative, as its filled and empty bands overlap.", "Its k-mesh is too coarse to give a wide band's mean level or filling, and may part one such band into several entries."]}, "r²SCAN, a meta-GGA": {"k_mesh": "3×3×3, through Γ", "spin": "It was started with a moment, and the array's moments are all parallel. An edge's level is the two spins' mean.", "outcome": "The dopant mixes so strongly with the host's valence band that its holes are neither clearly free nor clearly bound, so they are given no number, Fermi level or mass.", "moment_bohr_magnetons": {"cell": 3.0, "in_the_dopant's_sphere": 3.6, "in_its_neighbours'": -0.37}, "undoped_gap_eV": 0.553, "conduction_edge": {"note": "It isn't well defined, since the dopant spreads its weight over levels that lie well apart.", "split_in_the_majority_spin_between": [{"shift_eV": 0.027, "weight_percent": 20}, {"shift_eV": 0.095, "weight_percent": 75}]}, "valence_edge": {"note": "It isn't well defined, since the dopant spreads its weight over levels that lie well apart.", "split_in_the_majority_spin_between": [{"shift_eV": -0.543, "weight_percent": 18}, {"shift_eV": -0.435, "weight_percent": 23}, {"shift_eV": 0.438, "weight_percent": 31}, {"shift_eV": 0.58, "weight_percent": 21}]}, "next_valleys": [{"band": "conduction", "at": "0.33 of the way from Γ to Z", "from_the_edge_when_undoped_eV": 0.189, "change_eV": null}], "impurity_bands_in_the_gap": [{"spin": "majority", "mean_eV": 0.27, "range_eV": [0.01, 0.64], "filled_percent": 33, "on_the_dopant_percent": 23, "on_its_neighbours_percent": 27, "can_hold_electrons": 3}], "dopant's_own_levels": [{"shell": "d", "lies": "in the conduction band", "spin": "minority", "mean_eV": 1.58, "range_eV": [0.9, 2.47], "filled_percent": 0, "on_the_dopant_percent": 45}], "energies_looked_at_eV": [-1.2, 3.2]}, "TASK, a meta-GGA made for band gaps": {"k_mesh": "3×3×3, through Γ", "spin": "It was started with a moment, and the array's moments are all parallel. An edge's level is the two spins' mean.", "outcome": "The dopant mixes so strongly with the host's valence band that its holes are neither clearly free nor clearly bound, so they are given no number, Fermi level or mass.", "moment_bohr_magnetons": {"cell": 3.0, "in_the_dopant's_sphere": 3.87, "in_its_neighbours'": -0.48}, "undoped_gap_eV": 0.756, "conduction_edge": {"shift_eV": 0.075, "weight_kept_percent": 92, "on_the_dopant_percent": 1.6, "minority_spin_over_majority_eV": -0.01}, "valence_edge": {"note": "It isn't well defined, since the dopant spreads its weight over levels that lie well apart.", "split_in_the_majority_spin_between": [{"shift_eV": -0.675, "weight_percent": 14}, {"shift_eV": -0.527, "weight_percent": 19}, {"shift_eV": 0.414, "weight_percent": 34}, {"shift_eV": 0.575, "weight_percent": 29}]}, "next_valleys": [{"band": "conduction", "at": "0.33 of the way from Γ to Z", "from_the_edge_when_undoped_eV": 0.254, "change_eV": 0.004}], "impurity_bands_in_the_gap": [{"spin": "majority", "mean_eV": 0.28, "range_eV": [0.09, 0.6], "filled_percent": 8, "on_the_dopant_percent": 21, "on_its_neighbours_percent": 29, "can_hold_electrons": 2}], "dopant's_own_levels": [{"shell": "d", "lies": "in the conduction band", "spin": "minority", "mean_eV": 2.15, "range_eV": [1.56, 3.22], "filled_percent": 0, "on_the_dopant_percent": 39}], "energies_looked_at_eV": [-1.1, 3.5]}, "LAK, a meta-GGA made for gaps and bonding": {"k_mesh": "3×3×3, through Γ", "spin": "It was started with a moment, and the array's moments are all parallel. An edge's level is the two spins' mean.", "outcome": "The dopant mixes so strongly with the host's valence band that its holes are neither clearly free nor clearly bound, so they are given no number, Fermi level or mass.", "moment_bohr_magnetons": {"cell": 3.0, "in_the_dopant's_sphere": 3.66, "in_its_neighbours'": -0.45}, "undoped_gap_eV": 0.929, "conduction_edge": {"shift_eV": 0.058, "weight_kept_percent": 92, "on_the_dopant_percent": 2.7, "minority_spin_over_majority_eV": -0.029}, "valence_edge": {"note": "It isn't well defined, since the dopant spreads its weight over levels that lie well apart.", "split_in_the_majority_spin_between": [{"shift_eV": -0.542, "weight_percent": 18}, {"shift_eV": -0.362, "weight_percent": 28}, {"shift_eV": 0.44, "weight_percent": 31}, {"shift_eV": 0.762, "weight_percent": 21}]}, "next_valleys": [{"band": "conduction", "at": "0.33 of the way from Γ to Z", "from_the_edge_when_undoped_eV": 0.156, "change_eV": -0.003}], "impurity_bands_in_the_gap": [{"spin": "majority", "mean_eV": 0.17, "range_eV": [0.04, 0.44], "filled_percent": 89, "on_the_dopant_percent": 24, "on_its_neighbours_percent": 26, "can_hold_electrons": 1}, {"spin": "majority", "mean_eV": 0.51, "range_eV": [0.31, 0.83], "filled_percent": 5, "on_the_dopant_percent": 25, "on_its_neighbours_percent": 31, "can_hold_electrons": 2}], "dopant's_own_levels": [{"shell": "d", "lies": "in the gap", "spin": "majority", "mean_eV": 0.39, "range_eV": [0.1, 0.49], "filled_percent": 23, "on_the_dopant_percent": 27}, {"shell": "d", "lies": "in the conduction band", "spin": "minority", "mean_eV": 1.83, "range_eV": [1.21, 2.75], "filled_percent": 0, "on_the_dopant_percent": 46}], "energies_looked_at_eV": [-1.2, 3.4]}}, "run_times": ["PBEsol relaxation of a doped cell in VASP, 14 runs (64 atoms): 516 to 2,021 s each on 8 vCPUs (AMD EPYC, Intel Xeon).", "r²SCAN relaxation of a doped cell in VASP, 5 runs (64 atoms): 756 to 2,995 s each on 32 vCPUs (AMD EPYC, Intel Xeon).", "r²SCAN bands of the doped cell in VASP (64 atoms): 1,296 s on 32 vCPUs (AMD EPYC).", "r²SCAN bands of the undoped cell in VASP (64 atoms): 354 s on 32 vCPUs (AMD EPYC).", "TASK bands of the doped cell in VASP (64 atoms): 1,086 s on 32 vCPUs (AMD EPYC).", "TASK bands of the undoped cell in VASP (64 atoms): 381 s on 32 vCPUs (AMD EPYC).", "LAK bands of the doped cell in VASP (64 atoms): 1,095 s on 32 vCPUs (Intel Xeon).", "LAK bands of the undoped cell in VASP (64 atoms): 651 s on 32 vCPUs (AMD EPYC).", "HSE06 bands of the doped cell in VASP (64 atoms): 7,335 s on 32 vCPUs (AMD EPYC).", "HSE06 bands of the undoped cell in VASP (64 atoms): 1,877 s on 32 vCPUs (Intel Xeon).", "r²SCAN stress of the doped cell in VASP (64 atoms): 1,936 s on 16 vCPUs (Intel Xeon).", "r²SCAN stress of the undoped cell in VASP (64 atoms): 439 s on 32 vCPUs (Intel Xeon)."]}